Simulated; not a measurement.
{"formula": "Ag2Nb(S2)(P2S6)", "space_group": "Pnma", "property": "the band gap in LAK, TASK, mTASK or HLE17, semilocal stand-ins for a hybrid", "method": {"name": "a meta-GGA made for gaps, starting from the crystal as relaxed in r²SCAN", "program": "VASP 6.6.1", "settings": {"functional": "HLE17"}, "run_in": "HLE17", "in_general": "Each meta-GGA is self-consistent on the ground state's structure and magnetic order, without spin–orbit coupling. Against measured gaps, our mean signed errors for s–p semiconductors and for insulators over 4.5 eV were: TASK +0.1 and −0.5 eV, mTASK +0.4 and +0.5, LAK −0.2 and −2.4, HLE17 −0.3 and −1.7, and r²SCAN −0.6 and −2.5. All were low for oxides with empty d shells, and TASK averaged −0.7 in oxides and fluorides. VASP gives the levels, and our own scripts find the band edges. Any check in GPAW calls Libxc through a wrapper of our own for LAK and HLE17, and makes some of its PAW files afresh.", "caveats": ["HLE17's authors scaled its exchange and correlation empirically, partly to match semiconductors' measured band gaps, and this crystal may have been among those used."]}, "values": {"band_gap_in_HLE17_in_eV": 2.02, "excess_of_the_least_direct_gap_over_the_band_gap_in_HLE17_in_eV": 0}, "structure": {"cell": {"a": 12.395, "b": 26.633, "c": 6.813}, "sites": [["Ag", "8d", 0.0819, 0.0552, -0.0039], ["Ag", "8d", 0.1559, 0.0395, 0.5436], ["Nb", "8d", 0.1385, 0.696, 0.9753], ["P", "8d", 0.1128, 0.6064, 0.3172], ["P", "8d", 0.1646, 0.6073, 0.6352], ["S", "4c", 0.0268, 0.25, 0.049], ["S", "4c", 0.1963, 0.25, 0.5051], ["S", "4c", 0.2911, 0.25, 0.7453], ["S", "4c", 0.4335, 0.25, 0.2084], ["S", "8d", 0.0136, 0.6644, 0.2591], ["S", "8d", 0.0284, 0.6215, 0.7892], ["S", "8d", 0.0373, 0.538, 0.2902], ["S", "8d", 0.2469, 0.541, 0.6813], ["S", "8d", 0.2373, 0.166, 0.1872], ["S", "8d", 0.2475, 0.6206, 0.1576]], "relaxed_in": "r²SCAN", "starting_structure": "a measured one from the Crystallography Open Database"}, "notes_on_the_results": {"notes": ["Band gap in HLE17, by VASP, on the structure that r²SCAN gave: 2.02 eV, direct, at Γ.", "Band gap in r²SCAN itself, by our DFT code in the ground state: 1.91 eV, indirect, from Γ to a point near k = (0, 0, 0.17). Here k is in the reciprocal axes of the conventional cell."]}, "run_times": {"this_calculation": ["VASP, HLE17 ground state and band-edge search (104 atoms, 6 k-points): 7.8 h on 60 vCPUs (AMD EPYC)."]}}